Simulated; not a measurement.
{"formula": "Cd2Si2AsP3", "space_group": "C2", "property": "surface energy and band edges", "of": {"face": "(1 0 0)", "terminations": ["half a plane of AsP, with CdSi at 1.36 Å beneath it as cut", "half a plane of AsP, with CdSi at 1.36 Å beneath it as cut"]}, "method": {"name": "r²SCAN on a slab, with HSE06 for the band edges that are marked so", "program": "dft", "known_error": "In our tests on ten faces, ionisation energies were on average 0.4 eV off in HSE06 and 0.8 in r²SCAN, and up to 1.1 and 1.7 too low (MgO), and seven faces' affinities 0.3 and 0.4 eV off on average, and up to 0.9 and 1.2; the surface energy is untested."}, "notes": ["The band edges are the crystal's own, and leave out the face's states in the gap, which either side may hold.", "The cut leaves half of one plane on each side, and a face that ends in a whole plane can have very different values.", "The cut breaks 3.0 Cd–As (2.64 Å), 3.0 Cd–P (2.56 Å), 3.0 Si–As (2.35 Å) and 3.0 Si–P (2.26 Å) bonds per nm², for the two new faces together.", "The slab's two sides end in the same planes, but their atoms may lie differently, so its energy and stress are their means, and any pair of numbers has one for each.", "The slab is bare and stoichiometric. A learned potential (PET-OMat) chose its cut and starting positions, from which r²SCAN relaxed it, with its middle held. A reconstruction may have been missed.", "The remaining notes are on the crystal's structure and ground state.", "The gap in r²SCAN is typically 20 to 30% too narrow, by our tests."], "caution": "Some of these results are doubtful; see the notes after them.", "structure": {"cell": {"a": 12.007, "b": 5.73, "c": 5.77, "beta": 118.15}, "sites": [["Cd", "4c", 0.1289, 0, 0.8713], ["Si", "4c", 0.1271, 0.4871, 0.3822], ["As", "2a", 0, 0.7016, 0], ["P", "2b", 0, 0.2861, 0.5], ["P", "4c", 0.2497, 0.2394, 0.2969]], "relaxed_in": "r²SCAN", "starting_structure": "a calculated one from the Open Quantum Materials Database", "slab": {"atoms": 64, "thickness_A": 21.2, "surface_cell": {"a": 5.77, "b": 11.46, "gamma": 90.0}}}, "values": {"mean_surface_energy_J_per_m2": 0.99, "ionisation_energy_eV": [5.67, 5.67], "electron_affinity_eV": [4.14, 4.14], "ionisation_energy_hse06_eV": [5.91, 5.91], "electron_affinity_hse06_eV": [4.01, 4.01], "filled_surface_states_above_valence_top_eV": 0.23, "empty_surface_states_below_conduction_bottom_eV": 0.43, "mean_tensile_surface_stress_averaged_over_directions_N_per_m": 1.5, "outer_atoms_move_out_from_slab_middle_A": [{"As": 0.13, "P": 0.09}, {"As": 0.13, "P": 0.09}]}, "ground_state": {"method": "r²SCAN", "program": "dft", "energy_above_hull_meV_per_atom": 3, "magnetic_order": "none"}, "notes_on_the_results": {"notes": ["Relaxing forms new As–P bonds of 2.42 Å.", "It moves Si atoms by up to 1.1 Å, so the values are of a face that has rearranged, and may no longer end as it was cut.", "Another cut of this face gives 1.07 J/m².", "Another cut of this face, which the learned potential puts about as low or lower, wasn't calculated to the end or failed a check."]}, "run_times": {"this_property": ["The learned potential PET-OMat, first guess at the structure, which DFT may not use (8 atoms): 11 s on 4 vCPUs (AMD EPYC).", "The learned potential PET-OMat, screening and relaxations of candidate slabs, 3 runs (at most 128 atoms): from 60 s (1 face) to 8.2 min (15 faces) on 16 vCPUs (AMD EPYC), summing to 11 min.", "r²SCAN single point, 19 runs: from 9 s (24 atoms, 12 k-points, cell with vacuum) to 2.3 min (32 atoms, 100 k-points, cell with vacuum) on 16 vCPUs (AMD EPYC), summing to 14 min.", "r²SCAN single point, 8 runs: from 9 s (8 atoms, 72 k-points) to 58 s (48 atoms, 3 k-points, cell with vacuum) on 4 vCPUs, summing to 3.1 min.", "r²SCAN relaxation in a fixed cell, 2 runs (24 atoms, 9 k-points, cell with vacuum, 5 steps): 40 to 65 s each on 4 vCPUs.", "r²SCAN relaxation in a fixed cell, 8 runs (cell with vacuum): from 35 s (40 atoms, 9 k-points, 5 steps) to 95 s (64 atoms, 8 k-points, 7 steps) on 16 vCPUs (AMD EPYC), summing to 8.0 min.", "r²SCAN single point with band energies, 5 runs (cell with vacuum): from 53 s (40 atoms, 12 k-points, bands at 20 k-points) to 3.2 min (64 atoms, 15 k-points, bands at 22 k-points) on 16 vCPUs (AMD EPYC), summing to 9.2 min.", "r²SCAN single point with band energies, 2 runs (8 atoms, bands at 1 k-point): 9 s (60 k-points) and 9 s (48 k-points) on 4 vCPUs (AMD EPYC).", "HSE06 single point with band energies (8 atoms, 60 k-points, bands at 5 k-points): 30 s on 16 vCPUs (AMD EPYC).", "HSE06 single point, 5 runs (cell with vacuum): from 2.5 min (24 atoms, 4 k-points) to 2.1 h (48 atoms, 6 k-points) on 16 vCPUs (AMD EPYC), summing to 3.1 h.", "Together these used 61 vCPU-hours.", "These runs were for 6 cuts of its faces together."]}}